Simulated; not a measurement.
{"film": "amorphous In–Ga–Zn oxide (In:Ga:Zn = 5:1:3)", "defect": "one added H", "method": "Plane-wave PAW DFT in VASP 6.6.1, with the potentials In_d, Ga_d_GW, Zn, O and H, at 450 eV, in a periodic amorphous cell of about 72 metal atoms, made self-consistent at the one k-point (¼, ¼, ¼). Each run begins with a rough one in PBEsol, which in a charged cell gives a BRMIX warning, as it starts from neutral atoms. Every run is a single point at a structure that r²SCAN relaxed in our DFT code, in a cell that a learned potential had quenched. A defect's structure is a minimum from a search about one site. It needn't be the lowest there, nor its charge the stable one. The cell has one defect for about 100 O, and a uniform background cancels any charge. Its O are matched to the perfect film's by the least movement, which also names any vacant site, and a distance from the defect is from the nearest of that site and its H. r²SCAN and LAK are meta-GGAs, and HSE06 is a screened hybrid. A shift is a core electron's binding energy, as XPS sees it, less its element's mean in the perfect cell. An initial-state shift has no hole, and is that of the depth of r²SCAN's 1s level, for the metals too. A shift with the hole comes from the cost in total energy of taking an electron from one atom's O 1s, In 3d, Ga 2p or Zn 2p shell and out of the cell, while the valence electrons relax, without spin, and the atoms and the other core electrons are held. That cost less the 1s level's depth is set against its mean over eight O, or two atoms of that metal, drawn at random from the perfect cell, and the difference is added to the initial-state shift. A defect's cell is aligned with the perfect one on the levels of the half of the atoms that lie furthest from the defect. The atoms described are any hydroxyl's O, the nearest metal to any H on metal and, where electrons are trapped, the nearby metal or pair of metals whose spheres gain most s electrons in r²SCAN. Beside an H, those must also match the metals that hold the electrons in our DFT code. If that leaves no O or no metal, the most changed one is added, which is that within 4 Å whose 1s level the defect moves most, up or down. In, Ga and Zn count as bonded to O within 2.65, 2.35 and 2.5 Å, and to H within 2.45, 2.2 and 2.25, and H to O within 1.3.", "film's_making": "The film is modelled by 6 cubic, periodic and stoichiometric cells of 168 atoms, with no surface and no hydrogen of their own. A learned potential cooled each from a melt, at 10 K/ps from 1,900 to 700 K, at no pressure. 2 more of this film's cells were dropped for beginning to crystallise. r²SCAN relaxed the cells to zero pressure, though a cube keeps a shear stress of about 1 GPa, and aged them: it put a vacancy (neutral, and +2) or a proton at each O, or a hydride beside each metal atom, relaxed, undid that and relaxed again, and kept any form that was over 0.04 eV lower with no O–O or metal–metal bond. A wider search can still find lower ones. A sputtered or ALD film isn't made so, and its structure may differ.", "known_errors": "An initial-state shift can have the wrong sign beside a defect: in our first 450 or so defects, r²SCAN's hole added 0.4 to 1.0 eV at a hydroxyl, and took 0.3 to 1.0 eV from a metal with trapped electrons, 0.2 ± 0.1 from a hydride's metal and 0.1 ± 0.2 from an O beside a vacancy. Beside a charged defect that was alone, with no free carriers, the shifts would be roughly 0.2 eV higher for each positive charge and lower for each negative one, which can be 100% of them, and that isn't added. The few drawn atoms leave the zero of the shifts with a hole unsure by about 0.04 eV, or 8% of a shift of 0.5 eV. In five defects' cells, a cutoff of 600 eV or four k-points moved r²SCAN's shifts by at most 0.01 eV, or 2% of their mean size. Between gases, such shifts were within about 5% of those of PySCF with all electrons, though each metal had only two or three gases. No larger cell was tried, and no second code has repeated a film.", "lab_check": "Against hydroxyls' measured O 1s shifts in eight crystalline hydroxides and oxyhydroxides, r²SCAN's were 14% (0.16 eV) off on average, mostly too small, which passes our bar of 25%. LAK's and HSE06's were 12% off. In amorphous InGaZnO₄, ZnGa₂O₄ and ZnAl₂O₄, seven separations of O 1s from a metal's line, less the same in that metal's own oxide, were 92% (0.23 eV) off in r²SCAN, which misses that bar, though the sources themselves scatter by 0.1 to 0.3 eV. The shifts of metal–metal bonds in GaSe and InSe had the right sign and were 33% too small, but are too few for a test. No shift at a vacancy or a hydride was checked.", "series": "XPS shifts: added H atoms in amorphous In–Ga–Zn oxide (In:Ga:Zn = 5:1:3)", "cell": {"name": "cell 3, site 105", "atoms_with_no_defect": "In40 Ga8 Zn24 O96", "side_Å": 12.96, "film's_density_g/cm³": 6.31}, "charge": "−1", "hydrogen_is": "H on metal", "atoms_within_4_Å_of_the_defect_or_described_below,_by_their_numbers_in_this_cell,_xyz_in_Å": "H 168: 0.00 0.00 0.00; In 19: -0.57 -1.39 -0.96; Zn 66: -1.52 0.97 0.48; O 87: 0.00 2.28 1.00; O 110: 1.63 0.33 1.93; O 79: -2.31 0.07 -1.10; O 82: 1.82 0.84 -1.64; O 152: -0.35 -2.26 1.26; In 4: 1.97 1.86 0.18; Zn 70: 0.34 -1.03 2.54; O 105: -2.16 0.23 2.19; O 81: -0.28 -0.76 -3.12; O 86: 0.96 -2.92 -1.22; Zn 55: 1.32 -3.24 0.66; Zn 57: -2.02 0.28 -3.09; O 142: -1.79 -2.96 -1.59; O 74: -2.70 2.65 0.51; In 23: 1.08 1.91 3.15; In 18: 1.03 0.97 -3.59; Zn 60: 3.36 -0.41 1.86; O 153: 2.87 -2.26 1.49; Ga 40: -1.04 3.78 0.77", "about_this_form": ["This form came from a search for H on metal, which usually isn't the lowest at this charge: in r²SCAN a hydroxyl beside a metal–metal bond is often lower."], "atoms": [{"line": "O 1s of atom 79", "is": "the most changed O within 4 Å", "neighbours_(and_how_many_O_each_metal_has)": "Zn at 1.98 Å (4 O), Zn at 2.02 Å (5 O), In at 2.14 Å (6 O), In at 2.28 Å (5 O)", "from_the_defect_Å": 2.56, "in_the_perfect_film": "Zn at 1.92 Å (4 O), Zn at 2.11 Å (5 O), In at 2.13 Å (5 O), In at 2.31 Å (6 O)", "moved_from_there_Å": 0.26, "initial-state_shift_in_r²SCAN_eV": -0.53, "of_which_the_change_from_the_perfect_film_eV": -0.78, "shift_with_the_hole_eV": {"r²SCAN": -0.64, "LAK": -0.68, "HSE06": -0.7}}, {"line": "In 3d of atom 19", "is": "the nearest metal to an H on metal", "neighbours": "O at 2.09, 2.18, 2.27, 2.28 and 2.40 Å; H at 1.78 Å; nearest metal Zn at 2.92 Å", "from_the_defect_Å": 1.78, "in_the_perfect_film": "O at 2.08, 2.11, 2.13, 2.21 and 2.24 Å; nearest metal Zn at 3.06 Å", "moved_from_there_Å": 0.12, "initial-state_shift_in_r²SCAN_eV": -0.31, "of_which_the_change_from_the_perfect_film_eV": -0.4, "shift_with_the_hole_eV": {"r²SCAN": -0.49, "LAK": -0.51, "HSE06": -0.53}}], "other_atoms_within_4_Å": {"columns": "the atom (and its neighbours), its distance from the defect in Å, its initial-state shift in r²SCAN, and the change in that from the perfect film, in eV", "rows": ["Zn 66 (4 O and 1 H, was 4 O) 1.86 -0.29 -0.15", "O 87 (In2GaZn) 2.48 -0.18 -0.14", "O 110 (In2Zn2) 2.55 -0.31 -0.12", "O 82 (In3) 2.59 -0.57 -0.30", "O 152 (In2Zn2) 2.61 -0.26 -0.60", "In 4 (6 O) 2.72 -0.03 0.01", "Zn 70 (4 O) 2.76 -0.13 -0.11", "O 105 (GaZn2) 3.09 -0.32 -0.18", "O 81 (In3Zn) 3.23 -0.12 -0.19", "O 86 (In2Zn2) 3.31 -0.14 -0.17", "Zn 55 (4 O) 3.56 -0.35 -0.20", "Zn 57 (5 O) 3.70 -0.31 -0.20", "O 142 (In3) 3.81 -0.47 -0.06", "O 74 (InGaZn2) 3.82 -0.16 -0.07", "In 23 (6 O) 3.84 -0.16 -0.08", "In 18 (6 O) 3.86 0.25 -0.09", "Zn 60 (4 O) 3.86 -0.09 -0.06", "O 153 (Zn4) 3.95 -0.24 -0.05", "Ga 40 (5 O) 4.00 0.14 -0.07"]}, "initial-state_shifts_in_r²SCAN_of_the_cell's_96_O": {"mean_change_from_the_perfect_film_of_the_11_within_4_Å_eV": -0.24, "greatest_eV": {"here": 0.77, "at_the_same_sites_in_the_perfect_film": 0.79}, "number_over_+0.8_eV": {"here": 0, "at_the_same_sites_in_the_perfect_film": 0}}, "rough_addition_to_the_shifts_beside_the_defect_if_it_were_alone,_with_no_background_or_free_carriers,_as_a_point_charge_in_the_film's_calculated_static_permittivity_eV": -0.18, "mean_seconds_for_one_hole_on_16_vCPUs,_with_the_last_two_starting_from_r²SCAN's_orbitals": {"the start in PBEsol": 248, "r²SCAN": 370, "LAK": 428, "HSE06": 2168}, "run_times": ["r²SCAN ground state, with core levels and field gradients, in VASP, 2 runs (168 to 169 atoms): 543 to 682 s each on 16 vCPUs (Intel Xeon).", "single points with a core hole in r²SCAN, then LAK, then HSE06, in VASP, 2 runs (169 atoms): 3,047 to 3,386 s each on 16 vCPUs (AMD EPYC, Intel Xeon).", "LAK ground state, with core levels and field gradients, in VASP (169 atoms): 2,037 s on 16 vCPUs (AMD EPYC).", "HSE06 ground state, with core levels and field gradients, in VASP (169 atoms): 2,741 s on 16 vCPUs (Intel Xeon)."]}